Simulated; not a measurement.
{"material": "Pm-3m NdHg(100) on I4₁md NbAs(001)", "family": "joints between two conductors", "design": {"substrate": "NbAs", "film": "NdHg", "fit": 1}, "method": "One abrupt interface between two stoichiometric slabs in vacuum, at 0 K, with the film strained to the substrate. Indices are on the axes of each space group's standard setting. Each crystal was relaxed beforehand in r²SCAN+rVV10 in VASP. The learned potential PET-MAD ranked its faces and endings, and with D3 chose the arrangement, and but for magnetic metals and some other magnets set the film's thinning and inner displacements and each slab's far face, which DFT holds as they are. On earlier builds of our DFT code (PAW, 480 eV, dipole correction), r²SCAN+rVV10 first relaxed up to 6 Å on each side of the interface, and the same atoms of each slab alone, for up to three pairs of endings. The reported pair is the one that then had the highest work of separation less the cost of its two cuts, which is the potential's less what the bare slabs gain in DFT. The (001) of NbAs is cut with its metal outermost. Wherever its bare slab's outer plane isn't yet wholly of As, the method starts that slab again with its outer bilayer slid and turned over, so that each Nb lies over an atom of As in the next bilayer, and each As over one of Nb. The film is then joined to the substrate again. PET-MAD, with D3, tries 48 placings of the two relaxed slabs as rigid bodies, and r²SCAN+rVV10 relaxes the best. That cell ends 1.31 J/m² below the first, so it's reported, and its positions from the learned potential are that placing's. In the reported joined cell, NbAs's outer plane is wholly of As. The other bare slab is the search's own, and may not be its lowest.", "check_against_measurements": {"summary": "The works were compared with published values for 30 pairs. The 6 pairs of solid elements, whose values rest on estimated surface energies, were 0.27 J/m² off (root mean square), but the 24 of a metal on a carbide, nitride or boride, mostly measured as liquid drops and then raised by 28% (the median by which the solid metals' calculated surface energies exceed their liquids' measured surface tensions), were 1.3 J/m² too high on average, and their differences hardly beat predicting none (1.15 against 1.26 J/m²). The work functions of 41 faces, nearly all of elements, were 0.31 eV off, and 0.11 eV too low on average. Works between other compounds, and the distance, are unchecked. About a fifth of the library was added after this comparison: most of its magnets, ordered alloys and semimetals, every crystal of over 24 atoms, and those with Pr, Nd or a noble gas.", "properties": {"work of separation": {"bar": "missed, with an error in a change of 1.18 J/m², against a bar of 0.45 and 1.44 for predicting no change", "least_change_taken_as_resolved": "1.45 J/m²"}, "contact potential": {"bar": "missed, with an error in a change of 0.41 eV, against a bar of 0.30 and 0.82 for predicting no change", "least_change_taken_as_resolved": "0.45 eV"}}}, "warnings": ["Nothing tests how far the two crystals would react in time, or whether this interface could be grown. Other faces, endings or oxygen contents can give very different values."], "caution": "Some of these results are doubtful; see the notes after them.", "substrate": {"formula": "NbAs", "space_group": "I4_1md", "lattice_lengths_A": [3.454, 3.454, 11.718], "face": "(001)", "cells_in_the_ending": 1, "outer_planes_before_relaxing": "Nb, As at 1.0 Å, Nb at 2.9 Å", "on_the_relaxed_bare_face": "each element's outermost atom lies at a depth of 0.0 Å for As and 1.0 Å for Nb", "bare_work_function_eV": 4.43}, "film": {"formula": "NdHg", "space_group": "Pm-3m", "lattice_lengths_A": [3.8, 3.8, 3.8], "face": "(100)", "cells_in_the_ending": 1, "outer_planes_before_relaxing": "Nd, Hg at 1.9 Å", "on_the_relaxed_bare_face": "each element's outermost atom lies at a depth of 0.0 Å for Nd and 1.5 Å for Hg", "note": "The lattice lengths are the unstrained crystal's, and the bare levels the strained film's.", "bare_work_function_eV": 3.15}, "fit": "4 cells of NdHg(100) on 5 of NbAs(001), with [001] along [2-10], in 59.6 Å² and 72 atoms; the film is strained by +1.6% and +1.6% in the plane and −3.2% along its normal", "values": {"work_of_separation_J_per_m2": 2.54, "shortest_distance_across_A": 2.84, "contact_potential_eV": -1.28}, "standard_errors": {}, "definitions": {"work_of_separation_J_per_m2": "The energy to part the interface into two relaxed slabs, with the film still strained.", "shortest_distance_across_A": "The shortest distance between an atom of the substrate and one of the film.", "contact_potential_eV": "The film's work function less the substrate's, on the bare faces that join."}, "search": ["the learned potential PET-MAD, with D3's dispersion, relaxed 32 placings of 2 pairs of endings, and has a work of separation of 3.05 J/m² for the first joined cell, against its own bare slabs", "NbAs ends, before relaxing and in one cell of its face, in Nb, As at 1.0 Å, Nb at 2.9 Å", "NdHg ends, before relaxing and in one cell of its face, in Nd, Hg at 1.9 Å", "the potential has no spin, and was given La in place of Nd"], "other_endings": ["ranked 0.22 J/m² behind, before the first pair was started again, was the pair with NdHg ending in Hg, Nd at 1.9 Å", "only the first pair of endings was started again, so the others' values aren't given"], "bonding": "shortest distance across 2.84 Å (Nd–As, the film's atom first); contacts within 1.17 times their covalent radii and 0.7 Å of both atoms' shortest: Nd–As 20.1 per nm² at 2.84–3.35 Å, Nd–Nb 6.7 per nm² at 3.26–3.28 Å", "structure": {"cell_A": [[3.454, 6.907, 0.0], [-6.907, 3.454, 0.0], [0.0, 0.0, 38.4]], "symbols": "As Nb As Nb As Nb As Nb As Nb As Nb As Nb As Nb As Nb As Nb As Nb As Nb As Nb As Nb As Nb As Nb As Nb As Nb As Nb As Nb Hg Nd Hg Nd Hg Nd Hg Nd Hg Nd Hg Nd Hg Nd Hg Nd Hg Nd Hg Nd Hg Nd Hg Nd Hg Nd Hg Nd Hg Nd Hg Nd", "substrate_atoms": 40, "positions_from_the_learned_potential_A": [[-1.73, 5.17, 6.6], [-3.45, 3.45, 7.53], [-3.45, 5.17, 9.53], [-1.73, 3.45, 10.5], [-3.45, 3.45, 12.43], [-1.73, 5.18, 13.38], [-1.73, 1.72, 16.18], [0.0, 3.45, 15.19], [-1.73, 8.63, 6.6], [-3.45, 6.9, 7.53], [-3.45, 8.63, 9.53], [-1.73, 6.9, 10.5], [-3.45, 6.9, 12.43], [-1.73, 8.63, 13.38], [-5.18, 5.18, 16.18], [-3.45, 6.9, 15.19], [-5.18, 5.17, 6.6], [-3.45, 10.35, 7.53], [0.0, 1.72, 9.53], [-5.18, 3.45, 10.5], [-3.45, 10.36, 12.43], [-5.18, 5.18, 13.38], [-1.73, 5.17, 16.18], [0.0, 6.9, 15.19], [1.72, 5.17, 6.6], [0.0, 3.45, 7.53], [0.0, 5.17, 9.53], [-5.18, 6.9, 10.5], [0.0, 3.45, 12.43], [1.73, 5.18, 13.38], [1.73, 5.18, 16.18], [-3.45, 10.36, 15.19], [-1.73, 1.72, 6.6], [0.0, 6.9, 7.53], [0.0, 8.63, 9.53], [1.73, 6.9, 10.5], [0.0, 6.9, 12.43], [-1.73, 1.72, 13.38], [-1.73, 8.63, 16.18], [-3.45, 3.45, 15.19], [-5.3, 5.17, 31.8], [-2.71, 6.03, 30.01], [-5.31, 5.16, 28.06], [-2.71, 6.02, 26.09], [-5.3, 5.16, 24.25], [-2.71, 6.02, 22.4], [-5.3, 5.16, 20.23], [-2.71, 6.02, 18.75], [-3.58, 8.62, 31.8], [-4.44, 2.58, 30.01], [-3.58, 8.61, 28.06], [-4.44, 2.57, 26.09], [-3.57, 8.61, 24.25], [-4.44, 2.57, 22.4], [-3.58, 8.61, 20.23], [-4.44, 2.57, 18.75], [-1.85, 3.44, 31.8], [0.74, 4.3, 30.01], [-1.85, 3.43, 28.06], [0.74, 4.29, 26.09], [-1.85, 3.43, 24.25], [0.74, 4.29, 22.4], [-1.85, 3.43, 20.23], [0.74, 4.3, 18.75], [-0.12, 6.9, 31.8], [-0.99, 0.85, 30.01], [-0.13, 6.88, 28.06], [-0.98, 0.84, 26.09], [-0.12, 6.88, 24.25], [-0.98, 0.84, 22.4], [-0.12, 6.89, 20.23], [-0.99, 0.84, 18.75]], "relaxed_positions_A": [[-1.73, 5.17, 6.6], [-3.45, 3.45, 7.53], [-3.45, 5.17, 9.53], [-1.73, 3.45, 10.5], [-3.45, 3.45, 12.44], [-1.72, 5.17, 13.39], [-1.79, 1.83, 16.22], [0.05, 3.41, 15.15], [-1.73, 8.63, 6.6], [-3.45, 6.9, 7.53], [-3.45, 8.63, 9.53], [-1.73, 6.9, 10.5], [-3.45, 6.91, 12.43], [-1.73, 8.62, 13.39], [-5.19, 5.17, 16.48], [-3.49, 6.83, 15.14], [-5.18, 5.17, 6.6], [-3.45, 10.35, 7.53], [0.0, 1.72, 9.53], [-5.18, 3.45, 10.5], [-3.46, 10.35, 12.44], [-5.18, 5.17, 13.39], [-1.69, 5.08, 16.2], [-0.0, 6.9, 15.24], [1.72, 5.17, 6.6], [0.0, 3.45, 7.53], [0.0, 5.17, 9.53], [-5.18, 6.9, 10.5], [0.0, 3.44, 12.44], [1.73, 5.18, 13.39], [1.83, 5.21, 16.21], [-3.44, 10.43, 15.16], [-1.73, 1.72, 6.6], [0.0, 6.9, 7.53], [0.0, 8.63, 9.53], [1.73, 6.9, 10.5], [0.0, 6.9, 12.46], [-1.73, 1.72, 13.4], [-1.84, 8.58, 16.19], [-3.53, 3.48, 15.15], [-5.25, 5.18, 31.59], [-2.66, 6.04, 29.8], [-5.25, 5.17, 27.85], [-2.66, 6.03, 25.88], [-5.25, 5.17, 24.04], [-2.61, 5.95, 22.11], [-5.23, 5.18, 20.31], [-2.86, 6.58, 18.33], [-3.52, 8.64, 31.59], [-4.39, 2.59, 29.8], [-3.53, 8.62, 27.85], [-4.38, 2.58, 25.88], [-3.52, 8.62, 24.04], [-4.47, 2.54, 22.1], [-3.54, 8.6, 20.55], [-3.81, 2.8, 18.34], [-1.8, 3.46, 31.59], [0.79, 4.32, 29.8], [-1.8, 3.44, 27.85], [0.8, 4.31, 25.88], [-1.79, 3.44, 24.04], [0.86, 4.34, 22.13], [-1.78, 3.45, 20.54], [0.27, 4.1, 18.34], [-0.07, 6.91, 31.59], [-0.93, 0.86, 29.8], [-0.07, 6.89, 27.85], [-0.93, 0.85, 25.88], [-0.07, 6.9, 24.04], [-0.97, 0.93, 22.11], [-0.05, 6.89, 20.12], [-0.67, 0.32, 18.36]], "largest_force_eV_per_A": 0.053}, "notes_on_the_results": {"warnings": ["The joined cell has rearranged, moving an atom of Nb in NbAs by 2.2 Å, and another search could end elsewhere.", "Alone, the slab of NbAs has rearranged, moving an atom of Nb by 2.1 Å, much as in the joined cell. Its bare levels are that slab's, and the work is measured against it.", "The 4f electrons of Nd are held in the core, as for a trivalent atom. The earlier builds, which ran the first relaxations and any first HSE06 run, had pslibrary's PAW files with an added f projector that was set by agreement with VASP.", "The new slab is one more start, and not a search of the face's reconstructions, and the second joined cell is one more placing. A lower joined cell would have a higher work, and could have another line-up and dipole. The comparison with measurements had each search's own bare slabs and joined cell, so it doesn't test a work that is found this way.", "The pairs of endings were ranked before this one was started again, and another could come first if it were too. The standard errors don't allow for that, or for a tie between endings."]}, "run_times": ["structure search with the learned potential PET-MAD and D3 (72 atoms): 96 s on 16 vCPUs (Intel Xeon).", "r²SCAN+rVV10 relaxation of a slab in our DFT code, 2 runs (40 to 72 atoms): 69 to 111 s each on 16 vCPUs (AMD EPYC).", "r²SCAN+rVV10 single point of a slab in our DFT code, 2 runs (40 to 72 atoms): 30 to 169 s each on 16 vCPUs (AMD EPYC).", "r²SCAN+rVV10 relaxation of a slab in our DFT code, 2 runs (32 atoms): 100 to 137 s each on 16 vCPUs (AMD EPYC).", "r²SCAN+rVV10 single point of a slab in our DFT code, 3 runs (32 to 72 atoms): 109 to 433 s each on 16 vCPUs (AMD EPYC).", "r²SCAN+rVV10 relaxation of a slab in our DFT code (72 atoms): 195 s on 16 vCPUs (AMD EPYC).", "r²SCAN+rVV10 single point of a slab in our DFT code, 2 runs (72 atoms): 142 to 256 s each on 16 vCPUs (Intel Xeon).", "r²SCAN+rVV10 single point of a slab in our DFT code, 3 runs (32 to 40 atoms): 39 to 114 s each on 8 vCPUs (AMD EPYC).", "r²SCAN+rVV10 relaxation of a slab in our DFT code, 2 runs (40 to 72 atoms): 47 to 356 s each on 8 vCPUs (AMD EPYC, Intel Xeon).", "search of a film's placings with the learned potential PET-MAD and D3 (72 atoms): 36 s on 16 vCPUs (Intel Xeon)."]}